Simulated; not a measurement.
{"formula": "Co4TeO8", "space_group": "P-1", "property": "magnetic ground state among collinear orders", "method": {"name": "r²SCAN+U (U = 2.3 eV on Co)", "program": "dft", "known_error": "On oxides and halides with a U in our tests, it told rightly whether a magnet has a net moment or is an antiferromagnet in 158 of 184, missed measured ordered moments by 0.3 μB on average, and gave an order to 10 of 11 that really have none. Its competing phases and elements may have used any of our builds. Put on one zero, their energies agreed within 0.13 meV per atom in nine of ten, but about one magnetic run in fifty ended in another state."}, "notes": ["The moments are spins alone, and a site's is that within a sphere whose radius is about 0.4 of its atom's shortest bond.", "A label such as Co4 counts that element's sites, in the structure's order.", "The values with spin–orbit coupling rest on a further run, with no atom moved and the spins started along c. All the others leave it out.", "In our tests on oxides, the gap in r²SCAN with a U missed measured ones by 0.5 eV on average, and was about as often too wide as too narrow.", "With a U, an order of the d orbitals can distort a crystal far more than it really does."], "caution": "Some of these results are doubtful; see the notes after them.", "structure": {"cell": {"a": 5.88, "b": 6.029, "c": 10.082, "alpha": 91.23, "beta": 102.61, "gamma": 119.11}, "sites": [["Co", "1a", 0, 0, 0], ["Co", "1b", 0, 0, 0.5], ["Co", "1c", 0, 0.5, 0], ["Co", "1d", 0.5, 0, 0], ["Co", "1g", 0, 0.5, 0.5], ["Co", "1h", 0.5, 0.5, 0.5], ["Co", "2i", 0.0075, 0.2526, 0.7495], ["Te", "1e", 0.5, 0.5, 0], ["Te", "1f", 0.5, 0, 0.5], ["O", "2i", 0.1883, 0.346, 0.5919], ["O", "2i", 0.188, 0.8458, 0.0932], ["O", "2i", 0.2406, 0.4033, 0.1066], ["O", "2i", 0.2441, 0.9008, 0.6084], ["O", "2i", 0.2589, 0.1035, 0.3889], ["O", "2i", 0.2662, 0.151, 0.8971], ["O", "2i", 0.2678, 0.6529, 0.3969], ["O", "2i", 0.2861, 0.6123, 0.8816]], "relaxed_in": "r²SCAN+U (U = 2.3 eV on Co)", "starting_structure": "a calculated one from the Materials Project"}, "values": {"magnetic_order": "ferrimagnetic", "kind_of_order_is_decided_in_this_method": true, "net_moment_μB_per_formula_unit": 1.0, "magnetisation_T": 0.077, "site_moments_μB": {"Co4": 2.6, "Co6": 2.59, "Co3": -1.89, "Co1": 1.86, "Co5": 1.87, "Co7": -2.58, "O4": 0.06, "O1": -0.05, "O3": 0.1, "O8": -0.06}, "with_spin_orbit": {"sizes_of_spin_moments_μB": {"Co": {"from": 0.02, "to": 2.6}}, "net_spin_moment_μB_per_formula_unit": 1.0}, "without_it_on_the_same_k_points": {"sizes_of_spin_moments_μB": {"Co": {"from": 0.02, "to": 2.6}}, "net_spin_moment_μB_per_formula_unit": 1.0}, "list_of_orders": [{"order": "the ground state's order (spins opposed in none of the Co3–Co7 pairs at 2.93 Å, none of the Co1–Co4 pairs at 2.94 Å, none of the Co5–Co6 pairs at 2.94 Å, all of the Co5–Co7 pairs at 2.96 Å, all of the Co6–Co7 pairs at 4.01 Å, all of the Co4–Co7 pairs at 4.08 Å and all at 4.30 Å)", "energy_meV_per_magnetic_atom": -36}, {"order": "spins opposed in none of the Co3–Co7 pairs at 2.93 Å, none of the Co1–Co4 pairs at 2.94 Å, all of the Co5–Co6 pairs at 2.94 Å, none of the Co5–Co7 pairs at 2.96 Å, all of the Co6–Co7 pairs at 4.01 Å, all of the Co4–Co7 pairs at 4.08 Å and all at 4.30 Å", "energy_meV_per_magnetic_atom": -36}, {"order": "spins opposed in all of the Co3–Co7 pairs at 2.93 Å, all of the Co1–Co4 pairs at 2.94 Å, all of the Co5–Co6 pairs at 2.94 Å, none of the Co5–Co7 pairs at 2.96 Å, all of the Co6–Co7 pairs at 4.01 Å, all of the Co4–Co7 pairs at 4.08 Å and all at 4.30 Å", "energy_meV_per_magnetic_atom": -35}, {"order": "parallel spins", "energy_meV_per_magnetic_atom": 0}]}, "ground_state": {"method": "r²SCAN+U", "program": "dft", "energy_above_hull_meV_per_atom": 136}, "notes_on_the_results": {"notes": ["By their coarse meshes of k-points, the list's energies can be several meV off.", "The crystal's relaxation began in space group C2/m with 26 atoms in the primitive cell, and didn't keep that symmetry.", "Spins are parallel out to 2.93 Å, and opposed in all of the Co5–Co7 pairs at 2.95 Å and in all of the Co1–Co7 pairs at 2.97 Å. The pairs that O bridges at over 140° are Co–O–Co at 4.01 to 4.34 Å (157 to 169°), all opposed.", "This is the lowest state found from 57 collinear starts. The list's distances and energies, per magnetic atom, are from rougher runs with fewer k-points, on the structure relaxed from parallel spins. With the two compared states relaxed and with the full k-points, this state lies 37 meV per magnetic atom below parallel spins. The list leaves out further states, from −35 up. The atoms that count as magnetic here are 7/8 of the Co.", "The electrons with a U may settle in several states, and this is the lowest that a search found in this cell. The orbitals with a U have less symmetry than the starting structure, and the atoms were free to follow. A run that starts from free atoms' orbitals, with high parallel spins, ends instead in another insulating state. Before DFT's relaxation, which may have begun from a structure that a learned potential had relaxed, that lies 14 meV per atom above the lowest state that a search of the orbitals finds."]}}